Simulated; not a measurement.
{"formula": "La5RuGe2", "space_group": "Pbam", "property": "Mössbauer parameters", "of": {"nucleus": "99Ru"}, "method": {"name": "r²SCAN", "program": "dft", "known_error": "In our tests its isomer shifts missed 11 measured ones by 0.06 mm/s on average, of a range of 1.9."}, "notes": ["The parameters are for atoms at rest. Velocities are for the γ ray of 89.4 keV. The coupling is eQVzz, for the excited level's tabulated quadrupole moment Q of +231 mb (Stone, IAEA, INDC(NDS)-0833, 2021).", "The isomer shift is against Ru metal, from the density at the nucleus by a straight line that is fitted to the measured shifts of 11 sites. Four of those are complex ions, which we calculated in salts of our own choice. We haven't compared this nucleus's calculated couplings with measured ones."], "caution": "The crystal's structure or ground state is in some doubt; see the notes after the results.", "structure": {"cell": {"a": 8.138, "b": 12.182, "c": 4.663}, "sites": [["La", "2a", 0, 0, 0], ["La", "4g", 0.1344, 0.2973, 0], ["La", "4h", 0.1959, 0.5707, 0.5], ["Ru", "2c", 0, 0.5, 0], ["Ge", "4h", 0.0817, 0.8307, 0.5]], "relaxed_in": "r²SCAN", "starting_structure": "a calculated one from the Alexandria database"}, "values": {"sites": {"Ru": {"isomer_shift_mm_per_s": 0.3, "quadrupole_coupling_mm_per_s": 1.07, "Vzz_1e21_V_per_m2": 13.8, "asymmetry": 0.6, "Vzz_axis": "towards a neighbouring La"}}}, "ground_state": {"method": "r²SCAN", "program": "dft", "energy_above_hull_meV_per_atom": 11, "magnetic_order": "none"}, "notes_on_the_results": {"notes": ["By Löwdin's projections, Ru's d orbitals hold 7.50 electrons, and dxy + dx²−y² − (dxz + dyz)/2 − dz² is +0.09, with z along the axis of Vzz. These counts move charge from anions to cations, so they compare only between sites with like neighbours, and to about 0.03 electron. A positive imbalance makes Vzz more positive, but uneven p orbitals, which aren't counted, often outweigh it.", "The remaining notes are on the crystal's structure and ground state.", "The crystal lies 11 meV per atom above another structure of this formula, one built by analogy with a form of Ce₅RuGe₂, in space group Pnma."]}, "run_times": {"this_property": ["r²SCAN single point with electric field gradients, 2 runs (16 atoms): 16 s (192 k-points) and 30 s (432 k-points) on 16 vCPUs (AMD EPYC).", "r²SCAN single point (16 atoms, 192 k-points): 27 s on 16 vCPUs (AMD EPYC).", "Together these used 19 vCPU-minutes."]}}